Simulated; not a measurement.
{"formula": "Sc3Ni3Ga", "space_group": "Cmcm", "property": "electric field gradients and quadrupole couplings", "method": {"name": "r²SCAN", "program": "our DFT code", "known_error": "In our tests on 74 crystals, 83 quadrupole couplings of various elements lay typically 10% from the measured ones, and within 25% four times in five, though small ones can be far off."}, "notes": ["The gradients are for atoms at rest. Vzz is the tensor's principal value of largest size. A coupling is the size of eQVzz/h, for the isotope's tabulated quadrupole moment Q (Stone, IAEA, INDC(NDS)-0833, 2021). A site's number counts its element's sites in the structure's order."], "caution": "Some of these results are doubtful; see the notes after them.", "structure": {"cell": {"a": 4.064, "b": 9.109, "c": 12.118}, "sites": [["Sc", "4c", 0, 0.017, 0.25], ["Sc", "8f", 0, 0.2979, 0.1054], ["Ni", "4c", 0, 0.7318, 0.25], ["Ni", "8f", 0, 0.4128, 0.5912], ["Ga", "4a", 0, 0, 0]], "relaxed_in": "r²SCAN", "starting_structure": "a calculated one from the Alexandria database"}, "values": {"sites": {"Sc1": {"Vzz_1e21_V_per_m2": -0.99, "asymmetry": 0.69, "isotope": "45Sc", "quadrupole_coupling_size_MHz": 5.29, "highest_NQR_line_MHz": 1.08}, "Sc2": {"Vzz_1e21_V_per_m2": 1.97, "asymmetry": 0.04, "isotope": "45Sc", "quadrupole_coupling_size_MHz": 10.5, "highest_NQR_line_MHz": 2.25}, "Ni1": {"Vzz_1e21_V_per_m2": 2.47, "asymmetry": 0.22, "isotope": "61Ni", "quadrupole_coupling_size_MHz": 9.66, "highest_NQR_line_MHz": 4.87}, "Ni2": {"Vzz_1e21_V_per_m2": 5.87, "asymmetry": 0.1, "isotope": "61Ni", "quadrupole_coupling_size_MHz": 23.0, "highest_NQR_line_MHz": 11.5}, "Ga": {"Vzz_1e21_V_per_m2": 11.3, "asymmetry": 0.49, "Vzz_axis": "at 88° to its shortest bond (to Ni)", "isotope": "69Ga", "quadrupole_coupling_size_MHz": 46.6, "highest_NQR_line_MHz": 24.2}}}, "ground_state": {"method": "r²SCAN", "program": "our DFT code", "energy_above_hull_meV_per_atom": 34, "magnetic_order": "none"}, "notes_on_the_results": {"notes": ["By Löwdin's projections, Ga's p orbital along the axis of Vzz holds 0.90 electrons, and the two across it 1.02 each on average. These counts move charge from anions to cations, so they compare only between sites with like neighbours, and to about 0.03 electron. In our tests an imbalance of under 0.2 electron followed the gradient poorly.", "The gradient at Ni1 and Ni2 is less sure than the known error says. In our repeats of gradients over 0.3 × 10²¹ V/m² that passed our other checks, our DFT code's and VASP's sizes differed by over a quarter at 17 of 48 sites of Ni and 12 of 44 of Ir, against 4% of all others.", "At Sc1, Sc2, Ni1 and Ni2, a coarser mesh of k-points may change the gradient by up to a quarter, or by 0.04 × 10²¹ V/m² where it is small."]}, "run_times": {"this_property": ["Our DFT code, r²SCAN single point with electric field gradients, 2 runs (14 atoms): 18 s (384 k-points) and 33 s (882 k-points) on 16 vCPUs (AMD EPYC).", "Our DFT code, r²SCAN single point (14 atoms, 384 k-points): 26 s on 16 vCPUs (AMD EPYC).", "Together these used 21 vCPU-minutes."]}}